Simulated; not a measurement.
{"formula": "HfIrZn11", "space_group": "C2/m", "property": "relaxed structure and formation energy", "method": {"name": "r²SCAN", "program": "dft", "known_error": "On alloys and other crystals with few anions or none in our tests, it missed measured formation enthalpies by 0.05 eV per atom and volumes by 1.5% on average. Its competing phases and elements may have used any of our builds. Put on one zero, their energies agreed within 0.13 meV per atom in nine of ten, but about one magnetic run in fifty ended in another state."}, "notes": ["A learned potential took the relaxation's first steps, and DFT finished it. No distortion of lower symmetry was looked for, except any that an order of spins or orbitals brings, so the crystal may be unstable against one.", "The values with spin–orbit coupling rest on a further run, with no atom moved. All the others leave it out.", "The hull is built from a list of measured and predicted phases of these elements, in the same method. Most of those were relaxed by a learned potential and then loosely by DFT, which in a few left the potential's cell as it was.", "In our tests the cohesive energies of 22 transition metals missed by 0.4 eV per atom on average, and a compound carries its elements' errors in proportion.", "The states at the Fermi level are averaged over about 0.1 eV.", "A label such as Zn1 counts that element's sites, in the structure's order.", "The formation energy is relative to hcp Hf, fcc Ir and hcp Zn.", "Our list of phases has no other structure of this formula, so none was compared."], "structure": {"cell": {"a": 5.056, "b": 12.373, "c": 6.515, "beta": 111.3}, "sites": [["Hf", "2a", 0, 0, 0], ["Ir", "2c", 0, 0, 0.5], ["Zn", "2d", 0, 0.5, 0.5], ["Zn", "4e", 0.25, 0.25, 0], ["Zn", "8j", 0.1012, 0.3944, 0.2084], ["Zn", "8j", 0.1594, 0.1743, 0.3508]], "relaxed_in": "r²SCAN", "before_relaxation": {"source": "a calculated one from the Alexandria database", "space_group": "C2/m", "cell": {"a": 5.154, "b": 12.56, "c": 6.561, "beta": 111.21}, "sites": [["Hf", "2a", 0, 0, 0], ["Ir", "2c", 0, 0, 0.5], ["Zn", "2d", 0, 0.5, 0.5], ["Zn", "4e", 0.25, 0.25, 0], ["Zn", "8j", 0.1032, 0.3944, 0.2087], ["Zn", "8j", 0.1592, 0.1736, 0.3507]]}}, "values": {"formation_energy_eV_per_atom": -0.165, "energy_above_hull_meV_per_atom": 72, "cohesive_energy_eV_per_atom": 2.45, "band_gap_eV": 0.0, "states_at_fermi_level_per_eV_per_atom": 0.27, "unenhanced_sommerfeld_coefficient_mJ_per_K2_per_mol_of_atoms": 0.65, "density_g_per_cm3": 9.53, "volume_Å3_per_atom": 14.61, "magnetic_order": "none", "formation_energy_with_spin_orbit_eV_per_atom": -0.162, "band_gap_with_spin_orbit_eV": 0.0, "states_at_fermi_level_with_spin_orbit_per_eV_per_atom": 0.28, "dimensions_of_bonding": 3, "is_polar": false, "nearest_neighbours_Å": {"Zn–Zn": 2.51, "Ir–Zn": 2.53, "Hf–Zn": 3.03}, "neighbours": {"Hf": "18 Zn at 3.03 to 3.34 Å and 2 Ir at 3.26 Å", "Ir": "10 Zn (2 at 2.53, 4 at 2.57 and 4 at 2.61 Å) and 2 Hf at 3.26 Å [icosahedron]", "Zn1": "8 Zn (4 at 2.51 and 4 at 2.71 Å), 2 Ir at 2.53 Å and 2 Hf at 3.32 Å [icosahedron]", "Zn2": "10 Zn at 2.52 to 2.66 Å and 2 Hf at 3.34 Å [icosahedron]", "Zn3": "9 Zn at 2.51 to 2.86 Å, 1 Ir at 2.57 Å and 2 Hf at 3.10 and 3.13 Å [distorted icosahedron]", "Zn4": "1 Ir at 2.61 Å, 11 Zn at 2.61 to 3.15 Å and 1 Hf at 3.03 Å"}, "lowest_mixture_of_other_formulas": [{"formula": "HfIr2Zn20", "space_group": "Fd-3m", "share_of_atoms": 0.686, "formation_energy_eV_per_atom": -0.223, "structure_is_by_analogy": true}, {"formula": "Hf5Zn39", "space_group": "C2/m", "share_of_atoms": 0.262, "formation_energy_eV_per_atom": -0.155, "structure_is_by_analogy": true}, {"formula": "HfIrZn", "space_group": "Cmcm", "share_of_atoms": 0.052, "formation_energy_eV_per_atom": -0.824, "structure_is_from": "OQMD"}], "energy_above_that_mixture_meV_per_atom": 72}, "notes_on_the_results": {"notes": ["No lower state came from starting with parallel or opposed spins."]}, "run_times": {"relaxation_and_ground_state": ["The learned potential PET-MAD, first guess at the structure, which DFT may not use (13 atoms): 10 s on 4 vCPUs (Intel Xeon).", "r²SCAN single point, 2 runs (13 atoms): 25 s (192 k-points, light settings) and 58 s (48 k-points, spin-polarised) on 4 vCPUs (Intel Xeon).", "r²SCAN single point, 8 runs: from 7 s (13 atoms, 192 k-points, spin-polarised, light settings) to 89 s (26 atoms, 96 k-points, spin-polarised, light settings) on 16 vCPUs, summing to 4.6 min.", "r²SCAN relaxation (13 atoms, 240 k-points, 4 steps): 10 s on 16 vCPUs (AMD EPYC).", "r²SCAN single point with band energies (13 atoms, 240 k-points, bands at 338 k-points): 12 s on 16 vCPUs (AMD EPYC).", "r²SCAN single point with density of states (13 atoms, 108 k-points, 864-point k-mesh for the density of states): 8 s on 16 vCPUs (AMD EPYC).", "r²SCAN+SOC single point with density of states (13 atoms, 108 k-points, 864-point k-mesh for the density of states): 37 s on 16 vCPUs (AMD EPYC).", "Together these used 97 vCPU-minutes."]}}